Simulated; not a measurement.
{"subject": "A step of wet etching: the Ge–O bond of Ge(OGeH₃)(OH)₂–OGeH₃, attacked in water by HF, with 3 further water molecules", "context": "The cluster is a free molecule that stands for one site of GeO₂, with no lattice to hold it. The etchant is met in dilute HF. Clusters and etchants are crossed systematically, so this needn't be a workable etch, and one step's rate isn't a film's etch rate.", "cluster_smiles": "[OH][Ge:1]([OH])([O][GeH3])[O:2][GeH3]", "etchant_smiles": "[FH:3]", "numbered_atoms": "1 is the centre, 2 leaves it, and 3 or an atom like it attacks. Protons on N, O, S and halogens are free to move, so the names are of the starting forms.", "total_charge": 0, "method": {"search": "A learned potential (OrbMol-v2), with a correction for the solvent that we fitted to DFT, searched at random for the complexes, intermediates and saddles, with protons passing directly or by way of the other molecules. It kept only paths on which the named etchant breaks the named bond, though a water may bind the centre too, and which leave the cluster's other bonds whole. So an attack by another of the molecules, on another bond or on a capping group may be faster. Most of that search ran on a quicker network that we taught to copy the potential, which then refined the lowest. All structures are closed shells, so no path by way of radicals, or of the solid's own electrons and holes, was searched.", "structures_and_vibrations": "B3LYP-D4 in PySCF, in a C-PCM continuum of water with SMD's radii (but at least 2 Å for metals), then converged the lowest candidates, followed each saddle downhill to both its ends by relaxations in short steps, and gave the vibrations, by differences of its forces. Its basis is def2-SVP on H to F, and def2-TZVP on heavier atoms without the main groups' f functions, with diffuse functions on N, chalcogens and halogens. Every structure, vibration and energy here is from DFT or beyond. ", "energies": "Final energies are single points by PySCF, in the def2-TZVPD basis with density fitting, in SMD's continuum of water at 25 °C, with SMD18's radii for Br and I and at least 2 Å for each metal. Elements past Kr have def2's scalar-relativistic core potentials, and there is no other relativity, no spin–orbit coupling and no counterpoise correction. The second continuum is C-PCM, with 1.2 times the van der Waals radii (1.32 Å for H, and at least 2.4 Å for metals) and no surface tensions. The values in a vacuum are on the same structures. There most ions with two or more negative charges don't bind their last electrons, which only the basis holds in. CCSD(T) is a composite estimate of its basis limit in a vacuum, with ωB97M-V's solvation energy added: Hartree–Fock in quadruple zeta, MP2's correlation extrapolated from triple and quadruple zeta (both by PySCF), and Psi4's DLPNO-CCSD(T) less its local MP2 in triple zeta, with its normal cut-offs, but for a tight one on pairs and looser ones on triples. The bases are jun-cc-pV(n+d)Z for H, B to F and Al to Cl, cc-pwCVnZ for the d block, and aug-cc-pwCVnZ less its highest diffuse shell for the heavier p block, with core potentials from Cu on. The d block's outer cores and the heavier p block's d shells are correlated, and other cores are frozen. On 14 small reactions of ours, the local approximation was 0.014 eV (0.6% of their mean size) from canonical CCSD(T) on average, and at most 0.04 eV (3%), and bound every complex a little too weakly.", "charges_and_bond_orders": "Charges, Wiberg's bond orders (both in intrinsic atomic orbitals) and frontier levels are ωB97M-V's in SMD. Atoms are numbered by their lines in that point's own structure, and angles are in degrees.", "free_energies": "A free energy adds to each method's energy the zero-point and thermal terms of a rigid rotor and harmonic oscillator, with Grimme's free-rotor entropy for soft modes, at 1 mol/L. Each state is the lowest arrangement that was found for it, with no symmetry number or entropy of conformers, so values are for one bond. Changes of conformer and of hydrogen bonds, the moves of protons away from an intermediate's centre or within the reactants' and products' complexes, and a metal's uptake of water are all taken to be fast.", "barriers_and_rates": "The barrier is the largest rise in free energy along the path, from the separate reactants, their complex, or any intermediate that is reached before that rise's top. B3LYP-D4, with estimated thermal terms, judges which minima off the path are so reached. But where such a minimum seemed deep enough to raise the barrier, and its way in lay within about 30 kJ/mol of that top, ωB97M-V at 25 °C settles it for all methods. Every method's barrier is along the path that is lowest by ωB97M-V, which needn't be its own lowest. Rates are Eyring's, with no tunnelling or recrossing. The continuum is that of pure water at 25 °C at every temperature, which is a rough stand-in for a hot or concentrated bath, and its own entropy is counted in the energy. Bringing molecules together costs a gas's entropy here, so a barrier from the separate reactants probably grows too fast with temperature, by roughly 15 kJ/mol in 100 K, and these rates give no reliable activation energy."}, "known_errors": "These calculations missed their check against measurements, in every method. On 31 measured rates of molecules in water, ωB97M-V's barriers are 13 kJ/mol (17%) off on average, which is over a hundredfold in rate. It orders 49 of 53 clearly different pairs of molecules' rates rightly, but its differences are about as far off as the measured ones are large. Against 19 etch rates of Si, Ge and their compounds, each taken as one site's barrier, it's 27 kJ/mol (30%) off, and orders only 16 of 21 clear pairs rightly, so it doesn't predict selectivities. Its 22 activation energies are 30 kJ/mol (51%) too low on average. No molecule tested an oxidation, fluoride's attack on Si, or any bond of Si or Ge but Si–O, and nothing tested HfO₂, ZrO₂, a low-k film or any III–V compound but AlN. In our own tests, three new searches in place of the one, with an earlier and less thorough way of following them up, moved 102 barriers by 4 kJ/mol (6%) on average, 13 of them by over 10, and by at most 26. Converging and vibrating the structures again in a triple-zeta basis on every atom moved 21 smaller cases' barriers by 1.2 kJ/mol (1.4%) on average, and by at most 4. The forces leave out the grid's response. Adding it, on a finer grid, moved 34 structures' free energies by 0.3 kJ/mol on average (0.4% of a typical barrier), and by at most 3.", "separate_reactants": {"about": "The zero of every level is the cluster alone at 1 mol/L, and the etchant together with its waters at 1 mol/L, each in the continuum.", "cluster": {"centre": "Ge2", "centre's_charge": 1.76, "centre's_neighbours": [{"atoms": "Ge2–O6", "group": "O(Ge), which leaves", "length_ang": 1.757, "bond_order": 0.79, "charge": -0.94, "hydrogen_bonds_accepted": 0}, {"atoms": "Ge2–O1", "group": "OH", "length_ang": 1.782, "bond_order": 0.76, "charge": -0.87, "hydrogen_bonds_accepted": 0, "angle_from_the_leaving_atom": 114}, {"atoms": "Ge2–O3", "group": "OH", "length_ang": 1.782, "bond_order": 0.76, "charge": -0.87, "hydrogen_bonds_accepted": 0, "angle_from_the_leaving_atom": 103}, {"atoms": "Ge2–O4", "group": "O(Ge)", "length_ang": 1.758, "bond_order": 0.8, "charge": -0.94, "hydrogen_bonds_accepted": 0, "angle_from_the_leaving_atom": 114}], "highest_filled_eV": -10.686, "lowest_empty_eV": 0.555}, "etchant_with_its_waters": {"molecules": "HF + 3 H₂O", "highest_filled_eV": -11.694}}, "mechanism": "associative: the centre takes a new group, and the bond breaks afterwards", "lowest_path_found": [{"point": "the reactants' complex", "molecules": "Ge₃H₈O₄ + HF + 3 H₂O", "free_energy_at_25_C_kJ_per_mol": {"ωB97M-V": 15.0, "PBE0-D3(BJ)": 7.3, "r²SCAN-D4": 5.6, "LC-ωPBE-D3(BJ)": 12.9, "ωB97M-V in C-PCM": 19.5}, "energy_without_thermal_terms_by_ωB97M-V_kJ_per_mol": -41.1, "centre": "Ge2", "centre's_charge": 1.76, "centre's_neighbours": [{"atoms": "Ge2–O6", "group": "O(Ge), which leaves", "length_ang": 1.771, "bond_order": 0.75, "charge": -0.92, "hydrogen_bonds_accepted": 1}, {"atoms": "Ge2–O1", "group": "OH", "length_ang": 1.779, "bond_order": 0.77, "charge": -0.87, "hydrogen_bonds_accepted": 0, "angle_from_the_leaving_atom": 112}, {"atoms": "Ge2–O3", "group": "OH", "length_ang": 1.76, "bond_order": 0.82, "charge": -0.88, "hydrogen_bonds_accepted": 0, "angle_from_the_leaving_atom": 113}, {"atoms": "Ge2–O4", "group": "O(Ge)", "length_ang": 1.769, "bond_order": 0.76, "charge": -0.92, "hydrogen_bonds_accepted": 1, "angle_from_the_leaving_atom": 107}]}, {"point": "saddle 1", "what": "Between the two ends of its descents, Ge2–F8 forms, H25 moves from O11 to O9 and H26 moves from F8 to O11.", "unstable_mode_per_cm": "151i", "that_mode_mostly_changes": ["Ge2–F8", "F8–H26", "O11–H26", "O9–H25"], "free_energy_at_25_C_kJ_per_mol": {"ωB97M-V": 42.2, "PBE0-D3(BJ)": 43.1, "r²SCAN-D4": 31.9, "LC-ωPBE-D3(BJ)": 46.0, "ωB97M-V in C-PCM": 46.5}, "energy_without_thermal_terms_by_ωB97M-V_kJ_per_mol": -24.9, "centre": "Ge2", "centre's_charge": 1.73, "centre's_neighbours": [{"atoms": "Ge2–O6", "group": "O(Ge), which leaves", "length_ang": 1.775, "bond_order": 0.74, "charge": -0.91, "hydrogen_bonds_accepted": 1}, {"atoms": "Ge2–O1", "group": "OH", "length_ang": 1.783, "bond_order": 0.77, "charge": -0.87, "hydrogen_bonds_accepted": 0, "angle_from_the_leaving_atom": 119}, {"atoms": "Ge2–O3", "group": "OH", "length_ang": 1.8, "bond_order": 0.71, "charge": -0.84, "hydrogen_bonds_accepted": 1, "angle_from_the_leaving_atom": 115}, {"atoms": "Ge2–O4", "group": "O(Ge)", "length_ang": 1.791, "bond_order": 0.73, "charge": -0.96, "hydrogen_bonds_accepted": 0, "angle_from_the_leaving_atom": 102}, {"atoms": "Ge2–F8", "group": "F", "length_ang": 2.327, "bond_order": 0.18, "charge": -0.61, "hydrogen_bonds_accepted": 1, "angle_from_the_leaving_atom": 82}], "other_changing_bonds": [{"atoms": "F8–H26", "length_ang": 1.227, "bond_order": 0.33}, {"atoms": "O9–H25", "length_ang": 1.512, "bond_order": 0.2}, {"atoms": "O11–H25", "length_ang": 1.038, "bond_order": 0.63}, {"atoms": "O11–H26", "length_ang": 1.132, "bond_order": 0.5}]}, {"point": "intermediate 1", "what": "an adduct", "molecules": "Ge₃H₈O₄F⁻ + H₃O⁺ + 2 H₂O", "free_energy_at_25_C_kJ_per_mol": {"ωB97M-V": 19.7, "PBE0-D3(BJ)": 20.2, "r²SCAN-D4": 5.4, "LC-ωPBE-D3(BJ)": 23.5, "ωB97M-V in C-PCM": 14.3}, "energy_without_thermal_terms_by_ωB97M-V_kJ_per_mol": -47.4, "centre": "Ge2", "centre's_charge": 1.74, "centre's_neighbours": [{"atoms": "Ge2–O6", "group": "O(Ge), which leaves", "length_ang": 1.877, "bond_order": 0.56, "charge": -0.89, "hydrogen_bonds_accepted": 1}, {"atoms": "Ge2–O1", "group": "OH", "length_ang": 1.815, "bond_order": 0.69, "charge": -0.84, "hydrogen_bonds_accepted": 1, "angle_from_the_leaving_atom": 90}, {"atoms": "Ge2–O3", "group": "OH", "length_ang": 1.805, "bond_order": 0.72, "charge": -0.88, "hydrogen_bonds_accepted": 0, "angle_from_the_leaving_atom": 90}, {"atoms": "Ge2–O4", "group": "O(Ge)", "length_ang": 1.8, "bond_order": 0.7, "charge": -0.92, "hydrogen_bonds_accepted": 1, "angle_from_the_leaving_atom": 93}, {"atoms": "Ge2–F8", "group": "F", "length_ang": 1.899, "bond_order": 0.45, "charge": -0.65, "hydrogen_bonds_accepted": 0, "angle_from_the_leaving_atom": 176}]}, {"point": "saddle 2", "what": "Between the two ends of its descents, H26 moves from O11 to O6.", "unstable_mode_per_cm": "439i", "that_mode_mostly_changes": ["O6–H26", "O11–H26"], "free_energy_at_25_C_kJ_per_mol": {"ωB97M-V": 24.1, "PBE0-D3(BJ)": 25.1, "r²SCAN-D4": 9.6, "LC-ωPBE-D3(BJ)": 27.7, "ωB97M-V in C-PCM": 23.8}, "energy_without_thermal_terms_by_ωB97M-V_kJ_per_mol": -42.1, "centre": "Ge2", "centre's_charge": 1.74, "centre's_neighbours": [{"atoms": "Ge2–O6", "group": "O(Ge), which leaves", "length_ang": 1.915, "bond_order": 0.52, "charge": -0.87, "hydrogen_bonds_accepted": 1}, {"atoms": "Ge2–O1", "group": "OH", "length_ang": 1.801, "bond_order": 0.73, "charge": -0.88, "hydrogen_bonds_accepted": 0, "angle_from_the_leaving_atom": 94}, {"atoms": "Ge2–O3", "group": "OH", "length_ang": 1.811, "bond_order": 0.7, "charge": -0.84, "hydrogen_bonds_accepted": 1, "angle_from_the_leaving_atom": 90}, {"atoms": "Ge2–O4", "group": "O(Ge)", "length_ang": 1.799, "bond_order": 0.7, "charge": -0.92, "hydrogen_bonds_accepted": 1, "angle_from_the_leaving_atom": 90}, {"atoms": "Ge2–F8", "group": "F", "length_ang": 1.875, "bond_order": 0.47, "charge": -0.64, "hydrogen_bonds_accepted": 0, "angle_from_the_leaving_atom": 178}], "other_changing_bonds": [{"atoms": "O6–H26", "length_ang": 1.282, "bond_order": 0.36}, {"atoms": "O11–H26", "length_ang": 1.151, "bond_order": 0.48}]}, {"point": "intermediate 2", "what": "an adduct", "molecules": "Ge₃H₉O₄F + 3 H₂O", "free_energy_at_25_C_kJ_per_mol": {"ωB97M-V": 6.9, "PBE0-D3(BJ)": 12.9, "r²SCAN-D4": 2.8, "LC-ωPBE-D3(BJ)": 13.5, "ωB97M-V in C-PCM": -2.5}, "energy_without_thermal_terms_by_ωB97M-V_kJ_per_mol": -61.5, "centre": "Ge2", "centre's_charge": 1.76, "centre's_neighbours": [{"atoms": "Ge2–O6", "group": "OH(Ge), which leaves", "length_ang": 1.946, "bond_order": 0.45, "charge": -0.79, "hydrogen_bonds_accepted": 0}, {"atoms": "Ge2–O1", "group": "OH", "length_ang": 1.804, "bond_order": 0.71, "charge": -0.84, "hydrogen_bonds_accepted": 1, "angle_from_the_leaving_atom": 89}, {"atoms": "Ge2–O3", "group": "OH", "length_ang": 1.805, "bond_order": 0.71, "charge": -0.84, "hydrogen_bonds_accepted": 1, "angle_from_the_leaving_atom": 89}, {"atoms": "Ge2–O4", "group": "O(Ge)", "length_ang": 1.772, "bond_order": 0.76, "charge": -0.93, "hydrogen_bonds_accepted": 0, "angle_from_the_leaving_atom": 87}, {"atoms": "Ge2–F8", "group": "F", "length_ang": 1.864, "bond_order": 0.48, "charge": -0.63, "hydrogen_bonds_accepted": 0, "angle_from_the_leaving_atom": 179}]}, {"point": "saddle 3", "what": "Between the two ends of its descents, Ge2–O6 breaks.", "unstable_mode_per_cm": "54i", "that_mode_mostly_changes": ["Ge2–O6"], "free_energy_at_25_C_kJ_per_mol": {"ωB97M-V": 25.4, "PBE0-D3(BJ)": 29.8, "r²SCAN-D4": 24.6, "LC-ωPBE-D3(BJ)": 32.7, "ωB97M-V in C-PCM": 18.6}, "energy_without_thermal_terms_by_ωB97M-V_kJ_per_mol": -38.8, "centre": "Ge2", "centre's_charge": 1.79, "centre's_neighbours": [{"atoms": "Ge2–O6", "group": "OH(Ge), which leaves", "length_ang": 2.633, "bond_order": 0.11, "charge": -0.85, "hydrogen_bonds_accepted": 0}, {"atoms": "Ge2–O1", "group": "OH", "length_ang": 1.757, "bond_order": 0.82, "charge": -0.88, "hydrogen_bonds_accepted": 0, "angle_from_the_leaving_atom": 84}, {"atoms": "Ge2–O3", "group": "OH", "length_ang": 1.783, "bond_order": 0.74, "charge": -0.84, "hydrogen_bonds_accepted": 1, "angle_from_the_leaving_atom": 72}, {"atoms": "Ge2–O4", "group": "O(Ge)", "length_ang": 1.746, "bond_order": 0.82, "charge": -0.93, "hydrogen_bonds_accepted": 0, "angle_from_the_leaving_atom": 83}, {"atoms": "Ge2–F8", "group": "F", "length_ang": 1.789, "bond_order": 0.57, "charge": -0.6, "hydrogen_bonds_accepted": 0, "angle_from_the_leaving_atom": 168}]}, {"point": "the products' complex", "molecules": "Ge₂H₅O₃F + GeH₄O + 3 H₂O", "free_energy_at_25_C_kJ_per_mol": {"ωB97M-V": 14.0, "PBE0-D3(BJ)": 10.2, "r²SCAN-D4": 9.2, "LC-ωPBE-D3(BJ)": 15.7, "ωB97M-V in C-PCM": 13.9}, "energy_without_thermal_terms_by_ωB97M-V_kJ_per_mol": -46.3, "centre": "Ge2", "centre's_charge": 1.82, "centre's_neighbours": [{"atoms": "Ge2–O6", "group": "OH(Ge), which leaves", "length_ang": 3.632, "bond_order": 0, "charge": -0.85, "hydrogen_bonds_accepted": 1}, {"atoms": "Ge2–O1", "group": "OH", "length_ang": 1.754, "bond_order": 0.83, "charge": -0.89, "hydrogen_bonds_accepted": 0}, {"atoms": "Ge2–O3", "group": "OH", "length_ang": 1.755, "bond_order": 0.83, "charge": -0.89, "hydrogen_bonds_accepted": 0}, {"atoms": "Ge2–O4", "group": "O(Ge)", "length_ang": 1.758, "bond_order": 0.78, "charge": -0.92, "hydrogen_bonds_accepted": 1}, {"atoms": "Ge2–F8", "group": "F", "length_ang": 1.767, "bond_order": 0.61, "charge": -0.58, "hydrogen_bonds_accepted": 0}]}], "barrier": {"at_25_C_kJ_per_mol": {"ωB97M-V": 42.2, "PBE0-D3(BJ)": 43.1, "r²SCAN-D4": 31.9, "LC-ωPBE-D3(BJ)": 46.0, "ωB97M-V in C-PCM": 46.5}, "range_over_the_methods_kJ_per_mol": 14.6, "that_range_as_percent_of_ωB97M-V's_barrier": 35, "by_ωB97M-V_it_runs": "from the separate reactants to saddle 1", "its_parts_by_ωB97M-V_kJ_per_mol": {"energy_in_a_vacuum": -38.5, "the_continuum": 13.6, "zero_point_energy": 8.7, "thermal_enthalpy": -4.1, "minus_T_times_entropy": 62.6}, "the_same_rise_by_the_structures'_B3LYP-D4_kJ_per_mol": 43.1}, "rates": [{"celsius": 25, "barrier_by_ωB97M-V_kJ_per_mol": 42.2, "log10_of_the_rate_per_second_with_1_mol_per_L_of_etchant": {"ωB97M-V": 5.4, "PBE0-D3(BJ)": 5.2, "r²SCAN-D4": 7.2, "LC-ωPBE-D3(BJ)": 4.7, "ωB97M-V in C-PCM": 4.6}, "log10_of_the_dilute_rate_constant_from_the_separate_reactants_by_ωB97M-V_L_per_mol_s": 5.4}, {"celsius": 80, "barrier_by_ωB97M-V_kJ_per_mol": 53.9, "log10_of_the_rate_per_second_with_1_mol_per_L_of_etchant": {"ωB97M-V": 4.9, "PBE0-D3(BJ)": 4.8, "r²SCAN-D4": 6.4, "LC-ωPBE-D3(BJ)": 4.3, "ωB97M-V in C-PCM": 4.3}}], "net_reaction": {"about": "That bond's reaction with the neutral reagent, between separate molecules in the continuum with no explicit water, each at 1 mol/L but for water, which is pure. Against eight measured equilibria, ωB97M-V's net reactions are 28 kJ/mol (109%) too favourable for the four in which HF replaces a borate's OH, and 6 (47%) off on average for the rest. Against the NBS tables (Wagman et al., J. Phys. Chem. Ref. Data 11, Suppl. 2, 1982), ωB97M-V in SMD hydrates a lone HF 14 kJ/mol (43%) too weakly, and a water 4 kJ/mol (16%) too strongly, which by itself makes the side with HF too high.", "smiles": "F + [OH][Ge]([OH])([O][GeH3])[O][GeH3] >> [OH][GeH3] + [OH][Ge]([OH])([F])[O][GeH3]", "free_energy_at_25_C_kJ_per_mol": {"ωB97M-V": -23.9, "PBE0-D3(BJ)": -23.2, "r²SCAN-D4": -27.5, "LC-ωPBE-D3(BJ)": -21.8, "CCSD(T)": -19.5, "ωB97M-V in C-PCM": -19.9}, "energy_without_thermal_terms_by_ωB97M-V_kJ_per_mol": -15.8}, "other_saddles_or_held_points": {"about": "These are the structures' own B3LYP-D4 energies, with no thermal terms, above the reactants' complex. None is on the paths above.", "list": [{"between": ["intermediate 1", "an adduct"], "is_a_saddle": true, "energy_kJ_per_mol": 14.5, "changing_bonds_ang": ["O–H 1.48", "O–H 1.23", "O–H 1.04", "O–H 1.19"]}, {"between": ["the reactants' complex", "intermediate 2"], "is_a_saddle": true, "energy_kJ_per_mol": 44.5, "changing_bonds_ang": ["Ge–F 2.64", "O–H 1.56", "O–H 1.02"]}, {"between": ["the reactants' complex", "an adduct"], "is_a_saddle": true, "energy_kJ_per_mol": 48.2, "changing_bonds_ang": ["Ge–F 2.25", "O–H 1.52", "O–H 1.03"]}]}, "starts_in_the_search": 9481, "series": ["Ge(OH)–OGeH₃, with OH or OGeH₃ on the centre, in which what changes is the number of OGeH₃ groups on the centre", "Ge(OGeH₃)(OH)₂–OGeH₃ with each etchant"], "structures_ang": {"the separate cluster": ["O -1.786 -1.511 1.162", "Ge -1.208 -0.188 0.117", "O -2.558 0.768 -0.544", "O -0.301 -1.041 -1.124", "Ge 1.072 -0.433 -2.169", "O -0.264 1.023 0.970", "Ge 1.328 0.839 1.852", "H -2.371 -1.189 1.867", "H -3.174 0.222 -1.059", "H 2.265 -0.164 -1.240", "H 1.317 -1.597 -3.135", "H 0.587 0.843 -2.875", "H 1.743 -0.637 1.767", "H 1.042 1.293 3.290", "H 2.304 1.771 1.123"], "the reactants' complex": ["O -2.683 -0.624 1.590", "Ge -1.361 -0.099 0.521", "O -2.209 0.795 -0.736", "O -0.213 0.953 1.359", "Ge 1.029 0.455 2.622", "O -0.433 -1.475 -0.098", "Ge -1.004 -3.181 -0.466", "F -0.845 0.961 -3.012", "O 1.300 1.465 -2.179", "O 2.053 -0.787 -0.963", "O 0.761 3.051 -0.095", "H -2.357 -1.042 2.404", "H -1.705 0.846 -1.587", "H 0.600 -0.922 3.145", "H 2.381 0.423 1.896", "H 0.948 1.560 3.681", "H -2.308 -3.061 -1.266", "H 0.157 -3.764 -1.278", "H -1.204 -3.880 0.886", "H 1.176 -1.082 -0.614", "H 1.140 2.114 -1.435", "H 0.334 2.355 0.462", "H 2.575 -0.577 -0.173", "H 1.639 0.634 -1.733", "H 0.058 3.689 -0.292", "H 0.171 1.194 -2.641"], "saddle 1": ["O -2.740 0.059 1.309", "Ge -0.978 -0.072 1.066", "O -0.199 -1.629 1.526", "O -0.427 0.968 2.416", "Ge 0.501 2.518 2.248", "O -0.246 0.738 -0.333", "Ge -1.046 1.253 -1.895", "F -1.816 -1.471 -0.595", "O 1.761 -2.306 -0.299", "O 2.434 0.326 -0.667", "O -0.179 -2.526 -1.924", "H -3.191 -0.508 0.661", "H 0.209 -1.520 2.401", "H 1.893 2.198 1.675", "H 0.587 3.049 3.687", "H -0.285 3.470 1.330", "H -0.676 0.211 -2.960", "H -0.408 2.620 -2.182", "H -2.556 1.346 -1.648", "H 2.912 0.738 0.069", "H 2.154 -1.410 -0.454", "H -0.032 -1.987 -2.721", "H 1.486 0.556 -0.511", "H 1.145 -2.147 0.456", "H 0.681 -2.458 -1.346", "H -0.983 -2.019 -1.309"], "intermediate 1": ["O 0.019 -2.136 0.368", "Ge 0.795 -0.570 0.860", "O 1.227 -0.213 2.576", "O 1.244 0.610 -0.423", "Ge 2.941 0.890 -1.039", "O -0.901 0.190 1.121", "Ge -1.240 1.597 2.235", "F 2.478 -1.429 0.665", "O -0.611 1.355 -2.235", "O -2.090 -2.420 -1.293", "O -2.391 0.114 -0.832", "H 0.717 -2.780 0.170", "H 2.138 -0.498 2.748", "H 3.866 1.127 0.163", "H 3.371 -0.308 -1.897", "H 2.774 2.161 -1.889", "H -0.084 2.600 2.109", "H -1.386 1.044 3.660", "H -2.563 2.169 1.701", "H -0.367 0.943 -3.078", "H 0.107 1.093 -1.596", "H -1.805 0.594 -1.510", "H -1.317 -2.423 -0.669", "H -2.397 -0.866 -1.094", "H -2.759 -2.990 -0.884", "H -1.765 0.143 0.063"], "saddle 2": ["O 1.804 2.013 -1.255", "Ge 0.743 0.573 -1.042", "O -0.804 0.492 -1.981", "O 1.259 -0.808 -0.011", "Ge 2.600 -1.984 -0.400", "O -0.207 1.329 0.438", "Ge 0.608 1.649 2.061", "F 1.626 -0.185 -2.512", "O -3.414 0.158 -1.372", "O -0.865 -2.063 1.161", "O -2.259 0.148 0.984", "H 1.522 2.747 -0.688", "H -0.610 0.133 -2.862", "H 2.785 -2.726 0.934", "H 3.853 -1.186 -0.789", "H 2.128 -2.932 -1.512", "H -0.073 2.918 2.593", "H 2.099 1.849 1.776", "H 0.328 0.425 2.944", "H -3.920 0.964 -1.559", "H -2.499 0.334 -1.711", "H -2.834 0.120 0.158", "H -0.624 -2.305 2.069", "H -0.054 -1.637 0.779", "H -1.869 -0.774 1.108", "H -1.322 0.748 0.690"], "intermediate 2": ["O 1.204 0.168 1.416", "Ge -0.472 -0.243 0.888", "O -0.780 -1.822 0.071", "O -1.763 0.963 1.018", "Ge -2.904 1.214 2.414", "O -0.070 0.528 -0.854", "Ge -0.875 2.022 -1.613", "F -0.843 -1.001 2.549", "O 0.968 -3.002 -1.689", "O 3.538 0.007 -0.009", "O 1.898 -0.472 -2.148", "H 3.960 0.880 -0.016", "H 1.343 -0.139 2.327", "H -3.746 -0.058 2.595", "H -2.083 1.556 3.666", "H -3.754 2.404 1.941", "H -2.345 1.661 -1.826", "H -0.091 2.163 -2.924", "H -0.641 3.182 -0.644", "H -1.023 -2.485 0.737", "H 0.297 -2.623 -1.070", "H 0.454 -3.390 -2.414", "H 2.727 0.115 0.544", "H 2.614 -0.331 -1.482", "H 0.716 0.134 -1.391", "H 1.671 -1.433 -2.087"], "saddle 3": ["O -0.463 -0.461 -1.781", "Ge -0.707 -1.132 -0.175", "O -1.290 -0.106 1.162", "O 0.508 -2.340 0.158", "Ge 0.728 -3.420 1.621", "O 1.227 0.518 0.510", "Ge 2.926 -0.144 0.569", "F -2.208 -2.086 -0.364", "O -1.546 2.022 -1.914", "O -3.112 1.808 0.282", "O 0.930 2.785 -0.987", "H 1.166 1.335 -0.050", "H -0.517 0.431 1.432", "H -0.396 -4.466 1.577", "H 0.653 -2.529 2.868", "H 2.118 -4.025 1.395", "H 3.205 -0.892 -0.745", "H 2.939 -1.073 1.786", "H 3.868 1.061 0.742", "H 0.049 2.608 -1.393", "H -2.004 2.342 -2.706", "H -2.214 2.019 -1.179", "H -0.875 0.437 -1.886", "H -3.980 1.401 0.140", "H -2.554 1.095 0.669", "H 1.548 2.812 -1.733"], "the products' complex": ["O -0.955 2.272 1.608", "Ge -0.802 0.541 1.852", "O 0.819 -0.041 2.192", "O -1.630 -0.327 0.567", "Ge -2.478 -1.961 0.592", "O 2.028 -0.720 -0.044", "Ge 1.413 -2.256 -0.824", "F -1.699 0.229 3.341", "O -1.185 0.732 -1.934", "O 1.379 1.479 -1.531", "O 1.218 3.322 0.471", "H 1.883 0.065 -0.629", "H 1.298 -0.317 1.348", "H -3.953 -1.657 0.889", "H -2.245 -2.502 -0.821", "H -1.808 -2.798 1.688", "H 0.748 -3.034 0.318", "H 0.423 -1.856 -1.926", "H 2.639 -2.994 -1.386", "H 1.999 3.215 1.035", "H -1.204 -0.015 -2.552", "H -1.382 0.333 -1.053", "H -0.127 2.678 1.215", "H 1.825 1.678 -2.368", "H 0.442 1.237 -1.766", "H 1.356 2.697 -0.284"]}, "run_times": ["search by a learned potential (OrbMol-v2) plus a model of solvation (26 atoms): 999 s on 32 vCPUs (AMD EPYC).", "convergence of saddles, with the descents to their ends, by B3LYP-D4 in C-PCM water, in PySCF, 6 runs (26 atoms): 594 to 1,220 s each on 16 vCPUs (AMD EPYC, Intel Xeon).", "relaxation of the lowest candidates by B3LYP-D4 in C-PCM water, in PySCF, 5 runs (26 atoms): 423 to 867 s each on 16 vCPUs (AMD EPYC, Intel Xeon).", "vibrations by B3LYP-D4 in C-PCM water, in PySCF, 7 runs (26 atoms): 583 to 1,107 s each on 32 vCPUs (AMD EPYC, Intel Xeon).", "def2-TZVPD single points in PySCF, in four functionals in SMD water, and in ωB97M-V also in C-PCM and a vacuum, 10 runs (26 atoms): 381 to 734 s each on 8 vCPUs (AMD EPYC, Intel Xeon).", "search by a learned potential (OrbMol-v2) plus a model of solvation, 3 runs (11 to 15 atoms): 97 to 238 s each on 16 vCPUs (AMD EPYC).", "relaxation of the lowest candidates by B3LYP-D4 in C-PCM water, in PySCF (15 atoms): 346 s on 8 vCPUs (Intel Xeon).", "vibrations by B3LYP-D4 in C-PCM water, in PySCF (15 atoms): 183 s on 16 vCPUs (AMD EPYC).", "relaxation of the lowest candidates by B3LYP-D4 in C-PCM water, in PySCF, 4 runs (2 to 11 atoms): 12 to 394 s each on 4 vCPUs (AMD EPYC).", "vibrations by B3LYP-D4 in C-PCM water, in PySCF, 4 runs (2 to 11 atoms): 7 to 235 s each on 4 vCPUs (AMD EPYC).", "search by a learned potential (OrbMol-v2) plus a model of solvation, 2 runs (2 to 6 atoms): 11 to 14 s each on 4 vCPUs (AMD EPYC).", "def2-TZVPD single points in PySCF, in four functionals in SMD water, and in ωB97M-V also in C-PCM and a vacuum, 5 runs (2 to 15 atoms): 11 to 378 s each on 4 vCPUs (AMD EPYC)."]}